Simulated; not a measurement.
{"formula": "La2CrNpS6", "space_group": "P2_1/c", "property": "Bader charges", "method": {"name": "r²SCAN, with Bader's analysis of the density", "program": "our DFT code", "known_error": "In our tests on over 100 crystals, our DFT code's and VASP's mean charges of an element differed by 0.01 e in the median, and by about 0.3 e at most, in perchlorates, where our DFT code's match a calculation with all the electrons."}, "notes": ["A Bader charge is not an oxidation state: in a salt it's usually smaller, and in an alloy it also counts how the atoms share the space.", "Our own script averages the atoms' charges, and gives any maximum of the density on a bond between two like atoms of a non-metal or metalloid to those atoms.", "The values leave out spin–orbit coupling.", "The remaining notes are on the crystal's structure and ground state.", "A partly filled 5f shell has several states in r²SCAN, and a calculation can end in one that is up to 0.1 eV per atom above the lowest, with another gap and another ranking of the magnetic orders.", "The ground state's moments on neptunium are the spins alone, without the orbital moments that spin–orbit coupling brings. The real moments on neptunium, and their order, may be quite different, or they may vanish.", "r²SCAN puts the filled 5f levels of neptunium too high and the empty ones too low, so the real gap may be much wider than r²SCAN's.", "With spin–orbit coupling a gap in r²SCAN is usually too narrow, so it needn't be nearer the real one than the gap without.", "r²SCAN can choose the wrong magnetic order, or give one to a crystal that really has none."], "values": {"mean_charges_e": {"La": 1.95, "Cr": 1.41, "Np": 1.86, "S": -1.2}, "mean_basin_volumes_Å3": {"La": 21.2, "Cr": 10.0, "Np": 19.7, "S": 27.0}}, "structure": {"cell": {"a": 6.654, "b": 7.231, "c": 11.637, "beta": 123.21}, "sites": [["La", "4e", 0.2136, 0.0921, 0.7475], ["Cr", "2a", 0, 0, 0], ["Np", "2d", 0.5, 0, 0.5], ["S", "4e", 0.105, 0.2025, 0.4386], ["S", "4e", 0.2435, 0.6778, 0.4419], ["S", "4e", 0.3546, 0.0363, 0.232]], "relaxed_in": "r²SCAN", "starting_structure": "a calculated one from the Alexandria database"}, "ground_state": {"method": "r²SCAN", "program": "our DFT code", "energy_above_hull_meV_per_atom": 49, "magnetic_order": "ferromagnetic"}, "run_times": {"this_property": ["Our DFT code, r²SCAN single point with Bader charges (20 atoms, 100 k-points, spin-polarised): 1.8 min on 16 vCPUs (Intel Xeon)."]}}